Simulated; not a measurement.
{"formula": "KCuZrSe3", "space_group": "Cmcm", "property": "surface energy and band edges", "of": {"face": "(0 0 1)", "termination": "half a plane of KCuSe, with Se at 2.00 Å beneath it as cut"}, "method": {"name": "r²SCAN on a slab, with HSE06 for the band edges that are marked so", "program": "dft", "known_error": "In our tests on ten faces, ionisation energies were on average 0.4 eV off in HSE06 and 0.8 in r²SCAN, and up to 1.1 and 1.7 too low (MgO), and seven faces' affinities 0.3 and 0.4 eV off on average, and up to 0.9 and 1.2; the surface energy is untested."}, "notes": ["The band edges are the crystal's own, and leave out the face's states in the gap.", "The cut leaves half of one plane on each side, and a face that ends in a whole plane can have very different values.", "The cut breaks 10.5 K–Se (3.37 to 3.60 Å), 3.5 Cu–Se (2.40 Å) and 3.5 Zr–Se (2.74 Å) bonds per nm², besides 7.0 Cu–Zr (3.25 Å) contacts, for the two new faces together.", "The slab is bare and stoichiometric. A learned potential (PET-OMat) chose its cut and starting positions, from which r²SCAN relaxed it, with its middle held. A reconstruction may have been missed.", "The remaining notes are on the crystal's structure and ground state.", "r²SCAN puts Cu's and Ag's filled d levels too high, so such a compound's gap is typically 0.6 to 1.1 eV too narrow, and can close."], "structure": {"cell": {"a": 3.898, "b": 14.682, "c": 10.206}, "sites": [["K", "4c", 0, 0.2519, 0.25], ["Cu", "4c", 0, 0.5328, 0.25], ["Zr", "4a", 0, 0, 0], ["Se", "4c", 0, 0.9328, 0.25], ["Se", "8f", 0, 0.3765, 0.5541]], "relaxed_in": "r²SCAN", "starting_structure": "a calculated one from the Materials Project", "slab": {"atoms": 72, "thickness_A": 30.6, "surface_cell": {"a": 3.9, "b": 14.68, "gamma": 90.0}}}, "values": {"surface_energy_J_per_m2": 0.44, "ionisation_energy_eV": 4.5, "electron_affinity_eV": 3.99, "ionisation_energy_hse06_eV": 4.91, "electron_affinity_hse06_eV": 3.89, "gap_at_face_eV": 0.11, "filled_surface_states_above_valence_top_eV": 0.27, "empty_surface_states_below_conduction_bottom_eV": 0.13, "tensile_surface_stress_averaged_over_directions_N_per_m": 0.1, "outer_atoms_move_out_from_slab_middle_A": {"K": -0.42, "Se": 0.19, "Cu": -0.26}}, "ground_state": {"method": "r²SCAN", "program": "dft", "energy_above_hull_meV_per_atom": 0, "magnetic_order": "none"}, "run_times": {"this_property": ["The learned potential PET-OMat, first guess at the structure, which DFT may not use (12 atoms): 7 s on 4 vCPUs (AMD EPYC).", "The learned potential PET-OMat, screening and relaxations of candidate slabs, 3 runs (at most 128 atoms): from 60 s (1 face) to 8.2 min (14 faces) on 16 vCPUs (AMD EPYC), summing to 10 min.", "r²SCAN relaxation in a fixed cell, 3 runs (cell with vacuum): from 1.8 min (36 atoms, 12 k-points, 5 steps) to 3.9 min (48 atoms, 12 k-points, 5 steps) on 4 vCPUs, summing to 8.4 min.", "r²SCAN relaxation in a fixed cell, 4 runs (cell with vacuum): from 73 s (72 atoms, 12 k-points, 6 steps) to 2.4 min (60 atoms, 30 k-points, 6 steps) on 16 vCPUs, summing to 6.2 min.", "r²SCAN single point, 4 runs: from 32 s (24 atoms, 60 k-points) to 2.9 min (48 atoms, 16 k-points, cell with vacuum) on 4 vCPUs, summing to 6.9 min.", "r²SCAN single point, 8 runs: from 13 s (36 atoms, 12 k-points, cell with vacuum) to 1.9 min (72 atoms, 16 k-points, cell with vacuum) on 16 vCPUs, summing to 7.8 min.", "r²SCAN single point with band energies, 3 runs (cell with vacuum): from 1.9 min (60 atoms, 56 k-points, bands at 21 k-points) to 4.8 min (72 atoms, 16 k-points, bands at 21 k-points) on 16 vCPUs, summing to 8.9 min.", "r²SCAN single point with band energies (12 atoms, 81 k-points, bands at 1 k-point): 15 s on 4 vCPUs (Intel Xeon).", "HSE06 single point with band energies (12 atoms, 81 k-points, bands at 3 k-points): 36 s on 16 vCPUs (AMD EPYC).", "HSE06 single point, 3 runs (cell with vacuum): from 9.0 min (48 atoms, 6 k-points) to 15 min (48 atoms, 10 k-points) on 16 vCPUs (Intel Xeon), summing to 34 min.", "Together these used 19 vCPU-hours.", "These runs were for 3 cuts of its faces together."]}}